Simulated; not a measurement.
{"formula": "CmHBr2", "space_group": "P6_3/mmc", "property": "lattice thermal conductivity", "of": {"temperature_K": 600}, "method": {"name": "the phonons' Boltzmann equation with three-phonon, four-phonon and isotope scattering but none by spins, and wave-like tunnelling between branches, on forces from r²SCAN+rVV10", "program": "The DFT code, phono3py 4.13 and FourPhonon 1.3, with our own scripts for the force constants", "known_error": "In our test of r²SCAN+rVV10 near 300 K on 14 crystals of layers or chains, and none of molecules, it was typically a factor of 1.4 from the measured value, and mostly too high. None of those was a metal or a magnet, or held hydrogen."}, "notes": ["The crystal is taken as perfectly ordered, and any mixing of its elements on one kind of site, as in a solid solution, would usually lower the conductivity, and greatly if their masses differ widely.", "The conductivity is a mean over directions, for the perfect lattice as it is at 0 K, whether or not that survives to this temperature.", "The force constants were fitted to the forces in 40 randomly displaced supercells, with Born charges found by perturbation theory with PBEsol+U, on the crystal as relaxed in that, with a U of 4 eV on Cm.", "Across weak bonds the value is the least sure: in three layered crystals, other random supercells moved it by 11 to 24%, and the ratio of the best direction to the worst by up to 37%.", "The strongest bonds set the cubic forces' share, which says little of a loosely held atom.", "The carriers' medians are weighted by the heat that each mode carries, and that of the free path needn't be the product of the other two. These medians follow whichever modes still carry the heat, so more scattering can raise them.", "The carriers' speed along a direction is only its part that way, and the figures that name no direction are of the mean.", "Branches are counted from the lowest at each wavevector.", "The phonons' mesh has 1,445 wavevectors, and a listed mode's share of the heat is that of all its equivalent wavevectors together. The modes nearest Γ also stand for the longer waves that the mesh misses, so their shares, and those of the lowest frequencies, depend on the mesh.", "Tunnelling between branches is in the conductivity, and is left out of the shares of the heat and of the medians.", "The grains' walls are taken to scatter every phonon. The values by axis within one grain include tunnelling.", "Hydrogen's zero-point motion is large, and its effect on the force constants is left out. In our test, r²SCAN gave LiH 1.5 times its measured conductivity, and NaH 3 times a pressed pellet's.", "The heat capacity and the diffusivity too are the vibrations' alone.", "Cm is taken as one isotope, and the defects that radioactive decay leaves in a real crystal, which lower its conductivity, are left out.", "Wavevectors q are in the reciprocal axes of the conventional cell.", "The vibrations are calculated without spin–orbit coupling, which can shift them with such heavy atoms.", "We haven't tested the vibrations of any compound of Np, Pu, Am or Cm against measurement.", "The remaining notes are on the crystal's structure and ground state.", "Nearly all the compounds of Cm from which the hull is built are copies of like elements' compounds, so a missing competing phase is likelier than usual.", "The gap of a halide in r²SCAN+rVV10 is typically 25 to 35% too narrow, by our tests.", "With spin–orbit coupling a gap in r²SCAN+rVV10 is usually too narrow, so it needn't be nearer the real one than the gap without.", "r²SCAN+rVV10 can choose the wrong magnetic order, or give one to a crystal that really has none."], "caution": "Some of these results are doubtful; see the notes after them.", "structure": {"cell": {"a": 3.907, "c": 14.011}, "sites": [["Cm", "2b", 0, 0, 0.25], ["H", "2c", "1/3", "2/3", 0.25], ["Br", "4f", "1/3", "2/3", 0.6116]], "relaxed_in": "r²SCAN+rVV10", "starting_structure": "a calculated one, made by putting other elements into a structure from the Materials Project or the Crystallography Open Database, with its cell estimated from like compounds, by learned potentials and a fit to DFT's volumes"}, "values": {"conductivity_W_per_m_K": 3.4, "conductivity_by_axis_W_per_m_K": {"a": 4.8, "b": 4.8, "c": 0.51}, "isotopically_pure_conductivity_W_per_m_K": 3.4, "conductivity_in_100_nm_grains_W_per_m_K": 2.5, "conductivity_by_axis_within_one_100_nm_grain_W_per_m_K": {"a": 3.6, "b": 3.6, "c": 0.35}, "frequency_below_which_heat_is_carried_in_100_nm_grains_cm-1": {"50%": 54, "90%": 100}, "percent_of_heat_by_the_lowest_three_branches_in_100_nm_grains": 37, "lattice_thermal_diffusivity_mm2_per_s": 2.1, "isochoric_heat_capacity_MJ_per_m3_K": 1.61, "heat_carriers": {"median_free_path_nm": 18, "median_speed_km_per_s": 2.0, "median_lifetime_ps": 8.2, "percent_of_heat_capacity_that_carries_half_the_heat": 3.3}, "heat_carriers_along_the_best_direction": {"median_speed_km_per_s": 1.8, "median_lifetime_ps": 8.0, "percent_of_heat_capacity_that_carries_half_the_heat": 2.1}, "heat_carriers_along_the_worst_direction": {"median_speed_km_per_s": 1.0, "median_lifetime_ps": 26, "percent_of_heat_capacity_that_carries_half_the_heat": 0.15}, "frequency_below_which_heat_is_carried_cm-1": {"50%": 48, "90%": 97}, "percent_of_heat_by_frequency_cm-1": {"0 to 20": 8, "20 to 40": 33, "40 to 60": 23, "60 to 80": 13, "80 to 100": 15, "100 to 120": 5, "over 120": 3}, "percent_of_heat_by_branch": {"1": 10, "2": 11, "3": 14, "4": 22, "5": 22, "6": 16, "7 to 24": 4}, "modes_that_carry_the_most_heat": [{"branch": 4, "at": "q = (1/17, 0, 1/5)", "equivalent_wavevectors": 12, "frequency_cm-1": 22, "speed_km_per_s": 3.4, "lifetime_ps": 48, "percent_of_heat": 4.9}, {"branch": 4, "at": "q = (1/17, 0, 0)", "equivalent_wavevectors": 6, "frequency_cm-1": 21, "speed_km_per_s": 3.5, "lifetime_ps": 70, "percent_of_heat": 4.6}, {"branch": 5, "at": "q = (1/17, 0, 2/5)", "equivalent_wavevectors": 12, "frequency_cm-1": 24, "speed_km_per_s": 2.8, "lifetime_ps": 33, "percent_of_heat": 2.0}, {"branch": 5, "at": "q = (2/17, 1/17, 1/5)", "equivalent_wavevectors": 24, "frequency_cm-1": 53, "speed_km_per_s": 3.2, "lifetime_ps": 9.5, "percent_of_heat": 1.3}, {"branch": 2, "at": "q = (1/17, 0, 1/5)", "equivalent_wavevectors": 12, "frequency_cm-1": 14, "speed_km_per_s": 2.1, "lifetime_ps": 33, "percent_of_heat": 1.3}, {"branch": 5, "at": "q = (2/17, 1/17, 2/5)", "equivalent_wavevectors": 24, "frequency_cm-1": 54, "speed_km_per_s": 3.1, "lifetime_ps": 9.2, "percent_of_heat": 1.2}, {"branch": 6, "at": "q = (2/17, 1/17, 2/5)", "equivalent_wavevectors": 24, "frequency_cm-1": 54, "speed_km_per_s": 3.0, "lifetime_ps": 9.2, "percent_of_heat": 1.2}, {"branch": 6, "at": "q = (2/17, 1/17, 1/5)", "equivalent_wavevectors": 24, "frequency_cm-1": 54, "speed_km_per_s": 3.0, "lifetime_ps": 9.0, "percent_of_heat": 1.1}], "heat_capacity_weighted_anharmonic_linewidth_percent_of_frequency": 4.2, "cubic_forces_at_classical_thermal_displacements_percent_of_harmonic": 25, "four_phonon_percent_of_heat_carrying_phonons_scattering": 11, "tunnelling_percent_of_conductivity": 2}, "ground_state": {"method": "r²SCAN+rVV10", "program": "dft", "energy_above_hull_meV_per_atom": 0, "magnetic_order": "antiferromagnetic"}, "notes_on_the_results": {"notes": ["The forces are those of the antiferromagnetic state that was calculated, at 0 K. Its spins then have less symmetry than the crystal, so the fit averages the force constants over their domains, and misses the harmonic forces by 0.6%. Heat that the spins carry is left out, and so is their scattering of phonons. That scattering would lower the lattice's part, above all where the spins are disordered. In our test at 300 K, MnF₂, MnO and MnTe, and NiO and Fe₂O₃ with a U, came out at 0.7 to 1.4 times their measured conductivities, but Cr₂O₃ at 3.4 times.", "The conductivity would be 16% higher without four-phonon scattering, and 9% lower in the relaxation-time approximation.", "Our own correction for the longest sound waves, which phono3py's mesh samples poorly, gives 6% of the conductivity.", "By the fitted force constants, the lowest optical mode at Γ is 16 cm⁻¹, moving the atoms mostly perpendicular to c, with 63% of its kinetic energy on Cm and 37% on Br; and the lowest mode of the waves that double the cell, at A, is 11 cm⁻¹, moving the atoms mostly perpendicular to c, with 62% of its kinetic energy on Cm and 38% on Br. Under 40 cm⁻¹ the fit can be off by tens of cm⁻¹, and can hide a weak instability. A mode can be low because its atoms are heavy, so these shares needn't show which atom is held most loosely.", "At 600 K its phonons are strongly damped. Heat then also shifts their frequencies, which is left out, and can change the value by a third or more.", "A separate calculation of its harmonic spectrum, by frozen waves, found no imaginary mode at its own wavevectors."]}, "run_times": {"this_property": ["Drawing of randomly displaced supercells: 1 s on 4 vCPUs (AMD EPYC).", "r²SCAN+rVV10 single point, 44 runs (spin-polarised): from 53 s (48 atoms, 4 k-points) to 5.3 min (80 atoms, 2 k-points) on 16 vCPUs, summing to 1.9 h.", "PBEsol+U single point (16 atoms, 24 k-points, spin-polarised): 30 s on 4 vCPUs (Intel Xeon).", "PBEsol+U relaxation (16 atoms, 24 k-points, spin-polarised, 12 steps): 4.3 min on 4 vCPUs (Intel Xeon).", "PBEsol+U relaxation (16 atoms, 112 k-points, spin-polarised, 2 steps): 26 s on 16 vCPUs (Intel Xeon).", "PBEsol+U single point with band energies (16 atoms, 112 k-points, bands at 76 k-points, spin-polarised): 19 s on 16 vCPUs (AMD EPYC).", "PBEsol+U single point with band energies (16 atoms, 112 k-points, bands at 5 k-points, spin-polarised): 62 s on 4 vCPUs (Intel Xeon).", "PBEsol+U DFPT permittivity and Born charges with their ground state (16 atoms, 24 k-points, 6×6×6 k-mesh for the field's response in a reduced basis, spin-polarised): 4.1 min on 16 vCPUs (Intel Xeon).", "phono3py and FourPhonon, phonon Boltzmann transport with three-phonon scattering and randomly sampled four-phonon processes, after a fit of force constants to given forces (8 atoms, 1,445 three-phonon q-points): 6.3 min on 16 vCPUs (AMD EPYC).", "Together these used 33 vCPU-hours."]}}